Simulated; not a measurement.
{"formula": "CaB2C2", "space_group": "I4/mcm", "property": "lattice thermal conductivity", "of": {"temperature_K": 300}, "method": {"name": "the phonons' Boltzmann equation with three-phonon, four-phonon and isotope scattering, and wave-like tunnelling between branches, on forces from r²SCAN", "program": "The DFT code, phono3py 4.13 and FourPhonon 1.3, with our own scripts for the force constants", "known_error": "In our test of r²SCAN near 300 K on 44 crystals that are bonded in three dimensions, it lay typically 13% above single crystals' measured values and 50% above polycrystals', and one in ten was off by a factor of 2."}, "notes": ["The crystal is taken as perfectly ordered, and any mixing of its elements on one kind of site, as in a solid solution, would usually lower the conductivity, and greatly if their masses differ widely.", "The conductivity is a mean over directions, for the perfect lattice as it is at 0 K, whether or not that survives to this temperature.", "The force constants were fitted to the forces in 82 randomly displaced supercells, with Born charges found by perturbation theory with r²SCAN.", "The strongest bonds set the cubic forces' share, which says little of a loosely held atom.", "The carriers' medians are weighted by the heat that each mode carries, and that of the free path needn't be the product of the other two. These medians follow whichever modes still carry the heat, so more scattering can raise them.", "The carriers' speed along a direction is only its part that way, and the figures that name no direction are of the mean.", "Branches are counted from the lowest at each wavevector.", "The phonons' mesh has 810 wavevectors, and a listed mode's share of the heat is that of all its equivalent wavevectors together. The modes nearest Γ also stand for the longer waves that the mesh misses, so their shares, and those of the lowest frequencies, depend on the mesh.", "Tunnelling between branches is in the conductivity, and is left out of the shares of the heat and of the medians.", "The grains' walls are taken to scatter every phonon. The values by axis within one grain have the bulk crystal's tunnelling.", "Wavevectors q are in the reciprocal axes of the conventional cell."], "structure": {"cell": {"a": 5.346, "c": 7.391}, "sites": [["Ca", "4a", 0, 0, 0.25], ["B", "8h", 0.1385, 0.6385, 0], ["C", "8h", 0.3404, 0.8404, 0]], "relaxed_in": "r²SCAN", "starting_structure": "a calculated one from the Materials Project"}, "values": {"conductivity_W_per_m_K": 35, "conductivity_by_axis_W_per_m_K": {"a": 45, "b": 45, "c": 14}, "isotopically_pure_conductivity_W_per_m_K": 39, "conductivity_in_100_nm_grains_W_per_m_K": 25, "conductivity_by_axis_within_one_100_nm_grain_W_per_m_K": {"a": 32, "b": 32, "c": 9.1}, "frequency_below_which_heat_is_carried_in_100_nm_grains_cm-1": {"50%": 296, "90%": 702}, "percent_of_heat_by_the_lowest_three_branches_in_100_nm_grains": 32, "lattice_thermal_diffusivity_mm2_per_s": 16, "isochoric_heat_capacity_MJ_per_m3_K": 2.14, "heat_carriers": {"median_free_path_nm": 26, "median_speed_km_per_s": 6.7, "median_lifetime_ps": 5.9, "percent_of_heat_capacity_that_carries_half_the_heat": 6.5}, "heat_carriers_along_the_best_direction": {"median_speed_km_per_s": 6.5, "median_lifetime_ps": 5.3, "percent_of_heat_capacity_that_carries_half_the_heat": 3.4}, "heat_carriers_along_the_worst_direction": {"median_speed_km_per_s": 3.5, "median_lifetime_ps": 8.0, "percent_of_heat_capacity_that_carries_half_the_heat": 1.0}, "frequency_below_which_heat_is_carried_cm-1": {"50%": 258, "90%": 670}, "percent_of_heat_by_frequency_cm-1": {"0 to 100": 16, "100 to 200": 27, "200 to 300": 18, "300 to 400": 17, "400 to 500": 3, "500 to 600": 5, "600 to 700": 5, "700 to 800": 6, "over 800": 2}, "percent_of_heat_by_branch": {"1": 10, "2": 16, "3": 16, "4": 2, "5": 2, "6": 1, "7 to 30": 53}, "modes_that_carry_the_most_heat": [{"branch": 2, "at": "q = (1/9, 0, 0)", "equivalent_wavevectors": 4, "frequency_cm-1": 61, "speed_km_per_s": 8.5, "lifetime_ps": 46, "percent_of_heat": 3.0}, {"branch": 3, "at": "q = (1/9, 0, 0)", "equivalent_wavevectors": 4, "frequency_cm-1": 86, "speed_km_per_s": 12, "lifetime_ps": 19, "percent_of_heat": 2.2}, {"branch": 3, "at": "q = (1/9, 0, 1/5)", "equivalent_wavevectors": 8, "frequency_cm-1": 99, "speed_km_per_s": 9.9, "lifetime_ps": 10, "percent_of_heat": 2.0}, {"branch": 3, "at": "q = (1/9, 1/9, 1/5)", "equivalent_wavevectors": 8, "frequency_cm-1": 136, "speed_km_per_s": 10, "lifetime_ps": 11, "percent_of_heat": 1.8}, {"branch": 3, "at": "q = (0, 0, 1/5)", "equivalent_wavevectors": 2, "frequency_cm-1": 68, "speed_km_per_s": 7.3, "lifetime_ps": 48, "percent_of_heat": 1.6}, {"branch": 2, "at": "q = (1/9, 0, 1/5)", "equivalent_wavevectors": 8, "frequency_cm-1": 74, "speed_km_per_s": 7.4, "lifetime_ps": 15, "percent_of_heat": 1.6}, {"branch": 1, "at": "q = (1/9, 0, 1/5)", "equivalent_wavevectors": 8, "frequency_cm-1": 69, "speed_km_per_s": 5.9, "lifetime_ps": 21, "percent_of_heat": 1.4}, {"branch": 2, "at": "q = (2/9, 1/9, 1/5)", "equivalent_wavevectors": 16, "frequency_cm-1": 115, "speed_km_per_s": 6.8, "lifetime_ps": 11, "percent_of_heat": 1.4}], "heat_capacity_weighted_anharmonic_linewidth_percent_of_frequency": 0.52, "cubic_forces_at_classical_thermal_displacements_percent_of_harmonic": 12, "four_phonon_percent_of_heat_carrying_phonons_scattering": 8, "tunnelling_percent_of_conductivity": 1}, "ground_state": {"method": "r²SCAN", "program": "dft", "energy_above_hull_meV_per_atom": 0, "magnetic_order": "none"}, "notes_on_the_results": {"notes": ["The conductivity would be 10% higher without four-phonon scattering, and 1% lower in the relaxation-time approximation.", "Our own correction for the longest sound waves, which phono3py's mesh samples poorly, gives 7% of the conductivity.", "By the fitted force constants, the lowest optical mode at Γ is 210 cm⁻¹, moving the atoms mostly perpendicular to c, with 96% of its kinetic energy on Ca; and the lowest mode of the waves that double the cell, at q = (1/2, 1/2, 0), is 159 cm⁻¹, with 55% of its kinetic energy on Ca, 25% on C and 20% on B.", "A separate calculation of its harmonic spectrum, by frozen waves, found no imaginary mode at its own wavevectors.", "The remaining notes are on the crystal's structure and ground state.", "At its size, the gap in r²SCAN is typically 20 to 40% too narrow, by our tests, and can be under half the real one."]}, "run_times": {"this_property": ["Drawing of randomly displaced supercells: 2 s on 4 vCPUs (Intel Xeon).", "r²SCAN single point, 38 runs: from 6 s (40 atoms, 18 k-points) to 16 s (30 atoms, 45 k-points) on 16 vCPUs (AMD EPYC), summing to 5.6 min.", "r²SCAN single point, 48 runs: from 7 s (30 atoms, 18 k-points) to 18 s (50 atoms, 9 k-points) on 4 vCPUs (AMD EPYC), summing to 9.3 min.", "r²SCAN DFPT permittivity and Born charges with their ground state (10 atoms, 192 k-points, 9×9×9 k-mesh for the density and further k-points of its own for the field's response): 20 s on 16 vCPUs (AMD EPYC).", "phono3py and FourPhonon, phonon Boltzmann transport with three-phonon scattering and randomly sampled four-phonon processes, after a fit of force constants to given forces (10 atoms, 810 three-phonon q-points): 3.2 min on 16 vCPUs (AMD EPYC).", "Together these used 3.1 vCPU-hours."]}}